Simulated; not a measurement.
{"formula": "CaY2AgAu2Al3", "space_group": "Amm2", "property": "orbital make-up of the electronic states", "method": {"name": "r²SCAN, with Löwdin's projections of the states", "program": "our DFT code", "known_error": "In our tests on 61 crystals, our DFT code and VASP agreed within 0.05 eV on a centre and 1 point on a share nine times in ten, but another choice of orbitals often changes a share by 10 to 60% of itself, and typically moves a centre by 0.1 eV, or by 0.3 for an early metal's d and 0.7 for a metal's p."}, "notes": ["Our DFT code projects the states on free atoms' orbitals, made orthogonal by Löwdin's method, and our own script averages over energy, so counts and shares are approximate.", "A shell's centre is the mean energy of the middle 80% of its filled states, over all its element's atoms, and its marks are the means around their 10% and 90% points. Its count includes its share of the bonds, so a formally empty shell has one too.", "Energies are from the Fermi level, and states are counted down to −12 eV, or −17 for Y 4d and Al 3p. A shell may have gaps between its marks, so its centre is a mean and needn't be a level. Weight in a distant band can pull a mark far out, and the centre too.", "Densities of states are of both spins, and are converged to about 5%, except beside narrow peaks and in dips. Those at the Fermi level are averaged over about 0.1 eV, so beside a steep edge they take in its tail.", "The rest of the states lies in shells that aren't named, such as most elements' outer s, or in no orbital, as between the atoms. Most metals' empty p shells aren't projected on, so their neighbours' counts and shares take in part of that weight.", "The empty d shell of Ca is projected on for the shares, and not for the counts.", "The d shells of Ca and Y are wide enough to take in part of the neighbours' states, so their weight in the filled states and at the Fermi level can be too high.", "These states are calculated without spin–orbit coupling, which would split Au 5d."], "structure": {"cell": {"a": 4.216, "b": 12.451, "c": 7.223}, "sites": [["Ca", "2a", 0, 0, 0], ["Y", "4d", 0, 0.2088, 0.3731], ["Ag", "2a", 0, 0, 0.584], ["Au", "4e", 0.5, 0.1678, 0.0836], ["Al", "2b", 0.5, 0, 0.348], ["Al", "4e", 0.5, 0.1191, 0.7004]], "relaxed_in": "r²SCAN", "starting_structure": "a calculated one from the Open Quantum Materials Database"}, "values": {"filled_shells": {"Y 4d": {"electrons_per_atom": 2.1, "centre_eV": -2.37, "lower_mark_eV": -5.9, "upper_mark_eV": -0.2}, "Ag 4d": {"electrons_per_atom": 9.7, "centre_eV": -5.77, "lower_mark_eV": -6.5, "upper_mark_eV": -5.0}, "Au 5d": {"electrons_per_atom": 9.6, "centre_eV": -5.23, "lower_mark_eV": -5.7, "upper_mark_eV": -4.5}, "Al 3p": {"electrons_per_atom": 2.6, "centre_eV": -2.62, "lower_mark_eV": -6.3, "upper_mark_eV": -0.4}}, "states_at_the_fermi_level_per_eV_per_atom": 0.53, "mean_states_per_eV_per_atom_in_ranges_from_the_fermi_level": {"−1.5 to 0 eV": 0.54, "−0.3 to 0 eV": 0.56, "0 to 0.3 eV": 0.53, "0 to 1.5 eV": 0.42}, "shares_at_the_fermi_level_percent": {"Y 4d": 36, "Al 3p": 29, "Ca 3d": 9, "Au 5d": 4, "Ag 4d": 1, "the rest": 21}, "states_at_the_fermi_level_per_eV_per_atom_of_its_element": {"Ca 3d": 0.42, "Y 4d": 0.86, "Ag 4d": 0.055, "Au 5d": 0.084, "Al 3p": 0.47}}, "ground_state": {"method": "r²SCAN", "program": "our DFT code", "energy_above_hull_meV_per_atom": 44, "magnetic_order": "none"}, "notes_on_the_results": {"notes": ["Within 1.5 eV of the Fermi level the density of states, per eV and atom and averaged over about 0.1 eV, is highest (0.65) at −0.35 eV. It stays above half of that from −1.68 to +0.72 eV, which reaches beyond those 1.5 eV. Within 1.5 eV of the Fermi level it is lowest (0.22) at +0.95 eV."]}, "run_times": {"this_property": ["Our DFT code, r²SCAN single point with density of states, 2 runs (9 atoms, 324 k-points, 1,936-point k-mesh for the density of states): 39 to 40 s each on 16 vCPUs (AMD EPYC).", "Of these, the runs added for the analysis of the shells (methods run: r²SCAN) used 11 vCPU-minutes.", "Of these, the runs added for the analysis of the Fermi level (methods run: r²SCAN) used 10 vCPU-minutes.", "A calculation may also rest on runs that weren't added for it."]}}